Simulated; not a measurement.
{"formula": "HgTh2N2", "space_group": "I4/mmm", "property": "relaxed structure and formation energy", "method": {"name": "r²SCAN", "program": "our DFT code", "known_error": "On compounds other than oxides and halides in our tests, it missed measured formation enthalpies by 0.06 eV per atom and volumes by 1.6% on average. Its competing phases and elements may have used any of our builds. Put on one zero, their energies agreed within 0.13 meV per atom in nine of ten, but about one magnetic run in fifty ended in another state."}, "notes": ["A learned potential took the relaxation's first steps, and DFT finished it. No distortion of lower symmetry was looked for, except any that an order of spins or orbitals brings, so the crystal may be unstable against one.", "The values with spin–orbit coupling rest on a further run, with no atom moved. All the others leave it out. In our tests on ThN and ThTe, the coupling raised the formation energy by 0.01 eV per atom in our DFT code, but by 0.06 and 0.03 in VASP.", "The hull is built from a list of measured and predicted phases of these elements, in the same method. Most of those were relaxed by a learned potential and then loosely by DFT, which in a few left the potential's cell as it was.", "In our tests the cohesive energies of Th to Cm missed by up to 1 eV per atom.", "The states at the Fermi level are averaged over about 0.1 eV.", "The formation energy is relative to solid Hg, fcc Th and N₂ molecules.", "Our list of phases has no other structure of this formula, so none was compared.", "Thorium has no stable isotope, so this crystal is radioactive."], "structure": {"cell": {"a": 4.153, "c": 12.587}, "sites": [["Hg", "2a", 0, 0, 0], ["Th", "4e", 0, 0, 0.3387], ["N", "4d", 0, 0.5, 0.25]], "relaxed_in": "r²SCAN", "before_relaxation": {"source": "a calculated one from the Alexandria database", "space_group": "I4/mmm", "cell": {"a": 4.163, "c": 12.702}, "sites": [["Hg", "2a", 0, 0, 0], ["Th", "4e", 0, 0, 0.3378], ["N", "4d", 0, 0.5, 0.25]]}}, "values": {"formation_energy_eV_per_atom": -1.513, "energy_above_hull_meV_per_atom": 0, "cohesive_energy_eV_per_atom": 5.9, "band_gap_eV": 0.0, "states_at_fermi_level_per_eV_per_atom": 0.32, "unenhanced_sommerfeld_coefficient_mJ_per_K2_per_mol_of_atoms": 0.75, "density_g_per_cm3": 10.59, "volume_Å3_per_atom": 21.71, "magnetic_order": "none", "formation_energy_with_spin_orbit_eV_per_atom": -1.531, "band_gap_with_spin_orbit_eV": 0.0, "states_at_fermi_level_with_spin_orbit_per_eV_per_atom": 0.3, "dimensions_of_bonding": 3, "is_polar": false, "nearest_neighbours_Å": {"Th–N": 2.36, "Hg–Th": 3.57}, "neighbours": {"Hg": "8 Th at 3.57 Å", "Th": "4 N at 2.36 Å, 4 Hg at 3.57 Å and 4 Th at 3.69 Å", "N": "4 Th at 2.36 Å"}, "lowest_mixture_of_other_formulas": [{"formula": "HgThN", "space_group": "P4/nmm", "share_of_atoms": 0.6, "formation_energy_eV_per_atom": -1.312, "structure_is_from": "OQMD"}, {"formula": "ThN", "space_group": "Fm-3m", "share_of_atoms": 0.4, "formation_energy_eV_per_atom": -1.728, "structure_is_from": "the Materials Project"}], "energy_above_that_mixture_meV_per_atom": -34}, "notes_on_the_results": {"notes": ["Through its 4 N, Th shares edges with 4 Th, and corners with 4 Th (Th–N–Th 123°). That count leaves out Hg.", "The relaxed crystal is itself among the listed phases, one from Alexandria.", "No lower state came from starting with parallel or opposed spins."]}, "run_times": {"relaxation_and_ground_state": ["The learned potential PET-MAD, first guess at the structure, which DFT may not use (5 atoms): 16 s on 4 vCPUs (AMD EPYC).", "Our DFT code, r²SCAN single point, 8 runs: from 7 s (5 atoms, 288 k-points, spin-polarised, light settings) to 40 s (10 atoms, 144 k-points, spin-polarised, light settings) on 4 vCPUs (Intel Xeon), summing to 1.9 min.", "Our DFT code, r²SCAN single point (10 atoms, 144 k-points, spin-polarised, light settings): 12 s on 16 vCPUs (Intel Xeon).", "Our DFT code, r²SCAN relaxation (5 atoms, 400 k-points, 5 steps): 21 s on 4 vCPUs (Intel Xeon).", "Our DFT code, r²SCAN single point with band energies (5 atoms, 400 k-points, bands at 184 k-points): 23 s on 4 vCPUs (Intel Xeon).", "Our DFT code, r²SCAN single point with density of states (5 atoms, 243 k-points, 1,944-point k-mesh for the density of states): 15 s on 4 vCPUs (Intel Xeon).", "Our DFT code, r²SCAN+SOC single point with density of states (5 atoms, 243 k-points, 1,944-point k-mesh for the density of states): 11 s on 16 vCPUs (Intel Xeon).", "Together these used 19 vCPU-minutes."]}}